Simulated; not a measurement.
{"series": "on α-cristobalite SiO₂(101) with 4.9 single silanols per nm²: first GaMe₃ binds at O–H and loses Me as CH₄; and in this step a molecule puts one oxygen into the grafted atom's bond to Me", "what_changes": "the molecule", "about": "These values are gathered from the members' own records, and the series may have further members that aren't given here. A pair of members is compared in the methods that have both. The methods disagree on it if two put it in opposite orders, each by more than any stated margin, and it's otherwise too close to tell if one is within that margin. Signs are counted likewise. A percentage is null where the mean size is within the margin. Agreement between methods doesn't show that they're right.", "quantities": [{"quantity": "the barrier from the lowest earlier minimum on the surface to the saddle, in eV", "methods_and_checks": [{"for": ["H₂O₂"], "about": "Plane-wave PAW DFT on slabs in VASP 6.6.1, with no zero-point terms. A learned potential proposed the structures, r²SCAN+rVV10 converged them, and any other method is a single point on those. This sort of step hasn't been checked against measurements. Where 17 of our saddles' energies from the gas were set against experiments, mostly for small molecules on silicon and metals, r²SCAN+rVV10 was off by 0.38 eV on average (70% of their mean size), and too low in 16. On the same structures the error was 0.30 eV (55%) in rev-vdW-DF2, 0.28 eV (51%) in RPBE. These checks, and any counts of repeated searches, are from calculations in our DFT code, another code. On our DFT code's structures for 81 cases, VASP's barriers and energies differed from that code's by a mean 0.016 eV in r²SCAN+rVV10 (1.4% of their mean size), by 0.009 eV or less in HSE06-D3(BJ) and RPBE (under 1%), and by 0.031 eV in rev-vdW-DF2 (3%). In the 38 quickest of 64 cases that were repeated whole, r²SCAN+rVV10's values differed by a median 0.013 eV (1%). But three of those searches ended with another path or site, and had values up to fourfold, or 1.5 eV, apart. RPBE has no dispersion term, so can put a state that dispersion binds, as it does a large adsorbed molecule, far too high. The methods' agreement is therefore also counted without it."}, {"for": ["N₂O"], "about": "Plane-wave PAW DFT on slabs in VASP 6.6.1, with no zero-point terms. A learned potential proposed the structures, r²SCAN+rVV10 converged them, and any other method is a single point on those. This sort of step hasn't been checked against measurements. Where 17 of our saddles' energies from the gas were set against experiments, mostly for small molecules on silicon and metals, r²SCAN+rVV10 was off by 0.38 eV on average (70% of their mean size), and too low in 16. On the same structures the error was 0.30 eV (55%) in rev-vdW-DF2, 0.28 eV (51%) in RPBE. These checks, and any counts of repeated searches, are from calculations in our DFT code, another code. On our DFT code's structures for 81 cases, VASP's barriers and energies differed from that code's by a mean 0.016 eV in r²SCAN+rVV10 (1.4% of their mean size), by 0.009 eV or less in HSE06-D3(BJ) and RPBE (under 1%), and by 0.031 eV in rev-vdW-DF2 (3%). In the 38 quickest of 64 cases that were repeated whole, r²SCAN+rVV10's values differed by a median 0.013 eV (1%). But three of those searches ended with another path or site, and had values up to fourfold, or 1.5 eV, apart. RPBE has no dispersion term, so can put a state that dispersion binds, as it does a large adsorbed molecule, far too high. The methods' agreement is therefore also counted without it. A value “on a cluster” is a hybrid's on the slab, corrected to the named method on a cluster that is cut from it, and so isn't independent of that hybrid's."}], "members": [{"member": "H₂O₂", "note": "Its own record lists a doubt. Its largest rise ends at a product far above its lowest.", "r²SCAN+rVV10": 1.03, "HSE06-D3(BJ)": 1.41, "rev-vdW-DF2": 0.84, "RPBE": 0.76}, {"member": "N₂O", "r²SCAN+rVV10": 2.02, "CCSD(T) on a cluster": 2.11, "HSE06-D3(BJ)": 2.31, "rev-vdW-DF2": 1.89, "RPBE": 2.08, "ωB97M-V on a cluster": 2.19}], "agreement": {"margin": 0.03, "all methods but RPBE and CCSD(T) on a cluster and ωB97M-V on a cluster": {"on_each_member's_sign": {"agree": 2, "disagree": 0}, "on_each_pair's_order": {"agree": 1, "disagree": 0}}, "all methods": {"on_each_member's_sign": {"agree": 2, "disagree": 0}, "on_each_pair's_order": {"agree": 1, "disagree": 0}}, "HSE06-D3(BJ) against r²SCAN+rVV10": {"on_each_member's_sign": {"agree": 2, "disagree": 0}, "on_each_pair's_order": {"agree": 1, "disagree": 0}, "mean_difference": 0.335, "mean_absolute_difference_as_percent_of_the_mean_size": 22.0, "mean_absolute_difference_in_changes_between_members_as_percent_of_their_mean_size": 9.1}, "rev-vdW-DF2 against r²SCAN+rVV10": {"on_each_member's_sign": {"agree": 2, "disagree": 0}, "on_each_pair's_order": {"agree": 1, "disagree": 0}, "mean_difference": -0.16, "mean_absolute_difference_as_percent_of_the_mean_size": 10.5, "mean_absolute_difference_in_changes_between_members_as_percent_of_their_mean_size": 6.1}, "RPBE against r²SCAN+rVV10": {"on_each_member's_sign": {"agree": 2, "disagree": 0}, "on_each_pair's_order": {"agree": 1, "disagree": 0}, "mean_difference": -0.105, "mean_absolute_difference_as_percent_of_the_mean_size": 10.8, "mean_absolute_difference_in_changes_between_members_as_percent_of_their_mean_size": 33.3}}}, {"quantity": "the largest rise on the whole way from the reactants to the products, any desorption included, in eV", "methods_and_checks": [{"for": ["H₂O₂"], "about": "Plane-wave PAW DFT on slabs in VASP 6.6.1, with no zero-point terms. A learned potential proposed the structures, r²SCAN+rVV10 converged them, and any other method is a single point on those. This sort of step hasn't been checked against measurements. Where 17 of our saddles' energies from the gas were set against experiments, mostly for small molecules on silicon and metals, r²SCAN+rVV10 was off by 0.38 eV on average (70% of their mean size), and too low in 16. On the same structures the error was 0.30 eV (55%) in rev-vdW-DF2, 0.28 eV (51%) in RPBE. These checks, and any counts of repeated searches, are from calculations in our DFT code, another code. On our DFT code's structures for 81 cases, VASP's barriers and energies differed from that code's by a mean 0.016 eV in r²SCAN+rVV10 (1.4% of their mean size), by 0.009 eV or less in HSE06-D3(BJ) and RPBE (under 1%), and by 0.031 eV in rev-vdW-DF2 (3%). In the 38 quickest of 64 cases that were repeated whole, r²SCAN+rVV10's values differed by a median 0.013 eV (1%). But three of those searches ended with another path or site, and had values up to fourfold, or 1.5 eV, apart. RPBE has no dispersion term, so can put a state that dispersion binds, as it does a large adsorbed molecule, far too high. The methods' agreement is therefore also counted without it."}, {"for": ["N₂O"], "about": "Plane-wave PAW DFT on slabs in VASP 6.6.1, with no zero-point terms. A learned potential proposed the structures, r²SCAN+rVV10 converged them, and any other method is a single point on those. This sort of step hasn't been checked against measurements. Where 17 of our saddles' energies from the gas were set against experiments, mostly for small molecules on silicon and metals, r²SCAN+rVV10 was off by 0.38 eV on average (70% of their mean size), and too low in 16. On the same structures the error was 0.30 eV (55%) in rev-vdW-DF2, 0.28 eV (51%) in RPBE. These checks, and any counts of repeated searches, are from calculations in our DFT code, another code. On our DFT code's structures for 81 cases, VASP's barriers and energies differed from that code's by a mean 0.016 eV in r²SCAN+rVV10 (1.4% of their mean size), by 0.009 eV or less in HSE06-D3(BJ) and RPBE (under 1%), and by 0.031 eV in rev-vdW-DF2 (3%). In the 38 quickest of 64 cases that were repeated whole, r²SCAN+rVV10's values differed by a median 0.013 eV (1%). But three of those searches ended with another path or site, and had values up to fourfold, or 1.5 eV, apart. RPBE has no dispersion term, so can put a state that dispersion binds, as it does a large adsorbed molecule, far too high. The methods' agreement is therefore also counted without it. A value “on a cluster” is a hybrid's on the slab, corrected to the named method on a cluster that is cut from it, and so isn't independent of that hybrid's."}], "members": [{"member": "H₂O₂", "note": "Its own record lists a doubt. Its largest rise ends at a product far above its lowest.", "r²SCAN+rVV10": 1.56, "HSE06-D3(BJ)": 1.42, "rev-vdW-DF2": 1.33, "RPBE": 0.87}, {"member": "N₂O", "r²SCAN+rVV10": 2.02, "CCSD(T) on a cluster": 2.11, "HSE06-D3(BJ)": 2.31, "rev-vdW-DF2": 1.89, "RPBE": 2.17, "ωB97M-V on a cluster": 2.19}], "agreement": {"margin": 0.03, "all methods but RPBE and CCSD(T) on a cluster and ωB97M-V on a cluster": {"on_each_member's_sign": {"agree": 2, "disagree": 0}, "on_each_pair's_order": {"agree": 1, "disagree": 0}}, "all methods": {"on_each_member's_sign": {"agree": 2, "disagree": 0}, "on_each_pair's_order": {"agree": 1, "disagree": 0}}, "HSE06-D3(BJ) against r²SCAN+rVV10": {"on_each_member's_sign": {"agree": 2, "disagree": 0}, "on_each_pair's_order": {"agree": 1, "disagree": 0}, "mean_difference": 0.075, "mean_absolute_difference_as_percent_of_the_mean_size": 12.0, "mean_absolute_difference_in_changes_between_members_as_percent_of_their_mean_size": 93.5}, "rev-vdW-DF2 against r²SCAN+rVV10": {"on_each_member's_sign": {"agree": 2, "disagree": 0}, "on_each_pair's_order": {"agree": 1, "disagree": 0}, "mean_difference": -0.18, "mean_absolute_difference_as_percent_of_the_mean_size": 10.1, "mean_absolute_difference_in_changes_between_members_as_percent_of_their_mean_size": 21.7}, "RPBE against r²SCAN+rVV10": {"on_each_member's_sign": {"agree": 2, "disagree": 0}, "on_each_pair's_order": {"agree": 1, "disagree": 0}, "mean_difference": -0.27, "mean_absolute_difference_as_percent_of_the_mean_size": 23.5, "mean_absolute_difference_in_changes_between_members_as_percent_of_their_mean_size": 182.6}}}, {"quantity": "the saddle's energy from the gas, in eV", "methods_and_checks": [{"for": ["H₂O₂"], "about": "Plane-wave PAW DFT on slabs in VASP 6.6.1, with no zero-point terms. A learned potential proposed the structures, r²SCAN+rVV10 converged them, and any other method is a single point on those. This sort of step hasn't been checked against measurements. Where 17 of our saddles' energies from the gas were set against experiments, mostly for small molecules on silicon and metals, r²SCAN+rVV10 was off by 0.38 eV on average (70% of their mean size), and too low in 16. On the same structures the error was 0.30 eV (55%) in rev-vdW-DF2, 0.28 eV (51%) in RPBE. These checks, and any counts of repeated searches, are from calculations in our DFT code, another code. On our DFT code's structures for 81 cases, VASP's barriers and energies differed from that code's by a mean 0.016 eV in r²SCAN+rVV10 (1.4% of their mean size), by 0.009 eV or less in HSE06-D3(BJ) and RPBE (under 1%), and by 0.031 eV in rev-vdW-DF2 (3%). In the 38 quickest of 64 cases that were repeated whole, r²SCAN+rVV10's values differed by a median 0.013 eV (1%). But three of those searches ended with another path or site, and had values up to fourfold, or 1.5 eV, apart. RPBE has no dispersion term, so can put a state that dispersion binds, as it does a large adsorbed molecule, far too high. The methods' agreement is therefore also counted without it."}, {"for": ["N₂O"], "about": "Plane-wave PAW DFT on slabs in VASP 6.6.1, with no zero-point terms. A learned potential proposed the structures, r²SCAN+rVV10 converged them, and any other method is a single point on those. This sort of step hasn't been checked against measurements. Where 17 of our saddles' energies from the gas were set against experiments, mostly for small molecules on silicon and metals, r²SCAN+rVV10 was off by 0.38 eV on average (70% of their mean size), and too low in 16. On the same structures the error was 0.30 eV (55%) in rev-vdW-DF2, 0.28 eV (51%) in RPBE. These checks, and any counts of repeated searches, are from calculations in our DFT code, another code. On our DFT code's structures for 81 cases, VASP's barriers and energies differed from that code's by a mean 0.016 eV in r²SCAN+rVV10 (1.4% of their mean size), by 0.009 eV or less in HSE06-D3(BJ) and RPBE (under 1%), and by 0.031 eV in rev-vdW-DF2 (3%). In the 38 quickest of 64 cases that were repeated whole, r²SCAN+rVV10's values differed by a median 0.013 eV (1%). But three of those searches ended with another path or site, and had values up to fourfold, or 1.5 eV, apart. RPBE has no dispersion term, so can put a state that dispersion binds, as it does a large adsorbed molecule, far too high. The methods' agreement is therefore also counted without it. A value “on a cluster” is a hybrid's on the slab, corrected to the named method on a cluster that is cut from it, and so isn't independent of that hybrid's."}], "members": [{"member": "H₂O₂", "note": "Its own record lists a doubt. Its largest rise ends at a product far above its lowest.", "r²SCAN+rVV10": 0.16, "HSE06-D3(BJ)": 0.6, "rev-vdW-DF2": 0.04, "RPBE": 0.31}, {"member": "N₂O", "r²SCAN+rVV10": 1.74, "CCSD(T) on a cluster": 1.85, "HSE06-D3(BJ)": 2.06, "rev-vdW-DF2": 1.65, "RPBE": 2.17, "ωB97M-V on a cluster": 1.93}], "agreement": {"margin": 0.03, "all methods but RPBE and CCSD(T) on a cluster and ωB97M-V on a cluster": {"on_each_member's_sign": {"agree": 2, "disagree": 0}, "on_each_pair's_order": {"agree": 1, "disagree": 0}}, "all methods": {"on_each_member's_sign": {"agree": 2, "disagree": 0}, "on_each_pair's_order": {"agree": 1, "disagree": 0}}, "HSE06-D3(BJ) against r²SCAN+rVV10": {"on_each_member's_sign": {"agree": 2, "disagree": 0}, "on_each_pair's_order": {"agree": 1, "disagree": 0}, "mean_difference": 0.38, "mean_absolute_difference_as_percent_of_the_mean_size": 40.0, "mean_absolute_difference_in_changes_between_members_as_percent_of_their_mean_size": 7.6}, "rev-vdW-DF2 against r²SCAN+rVV10": {"on_each_member's_sign": {"agree": 2, "disagree": 0}, "on_each_pair's_order": {"agree": 1, "disagree": 0}, "mean_difference": -0.105, "mean_absolute_difference_as_percent_of_the_mean_size": 11.1, "mean_absolute_difference_in_changes_between_members_as_percent_of_their_mean_size": 1.9}, "RPBE against r²SCAN+rVV10": {"on_each_member's_sign": {"agree": 2, "disagree": 0}, "on_each_pair's_order": {"agree": 1, "disagree": 0}, "mean_difference": 0.29, "mean_absolute_difference_as_percent_of_the_mean_size": 30.5, "mean_absolute_difference_in_changes_between_members_as_percent_of_their_mean_size": 17.7}}}, {"quantity": "the adsorption energy, in eV", "methods_and_checks": [{"for": ["H₂O₂"], "about": "Plane-wave PAW DFT on slabs in VASP 6.6.1, with no zero-point terms. A learned potential proposed the structures, r²SCAN+rVV10 converged them, and any other method is a single point on those. This sort of step hasn't been checked against measurements. Where 17 of our saddles' energies from the gas were set against experiments, mostly for small molecules on silicon and metals, r²SCAN+rVV10 was off by 0.38 eV on average (70% of their mean size), and too low in 16. On the same structures the error was 0.30 eV (55%) in rev-vdW-DF2, 0.28 eV (51%) in RPBE. These checks, and any counts of repeated searches, are from calculations in our DFT code, another code. On our DFT code's structures for 81 cases, VASP's barriers and energies differed from that code's by a mean 0.016 eV in r²SCAN+rVV10 (1.4% of their mean size), by 0.009 eV or less in HSE06-D3(BJ) and RPBE (under 1%), and by 0.031 eV in rev-vdW-DF2 (3%). In the 38 quickest of 64 cases that were repeated whole, r²SCAN+rVV10's values differed by a median 0.013 eV (1%). But three of those searches ended with another path or site, and had values up to fourfold, or 1.5 eV, apart. RPBE has no dispersion term, so can put a state that dispersion binds, as it does a large adsorbed molecule, far too high. The methods' agreement is therefore also counted without it."}, {"for": ["N₂O"], "about": "Plane-wave PAW DFT on slabs in VASP 6.6.1, with no zero-point terms. A learned potential proposed the structures, r²SCAN+rVV10 converged them, and any other method is a single point on those. This sort of step hasn't been checked against measurements. Where 17 of our saddles' energies from the gas were set against experiments, mostly for small molecules on silicon and metals, r²SCAN+rVV10 was off by 0.38 eV on average (70% of their mean size), and too low in 16. On the same structures the error was 0.30 eV (55%) in rev-vdW-DF2, 0.28 eV (51%) in RPBE. These checks, and any counts of repeated searches, are from calculations in our DFT code, another code. On our DFT code's structures for 81 cases, VASP's barriers and energies differed from that code's by a mean 0.016 eV in r²SCAN+rVV10 (1.4% of their mean size), by 0.009 eV or less in HSE06-D3(BJ) and RPBE (under 1%), and by 0.031 eV in rev-vdW-DF2 (3%). In the 38 quickest of 64 cases that were repeated whole, r²SCAN+rVV10's values differed by a median 0.013 eV (1%). But three of those searches ended with another path or site, and had values up to fourfold, or 1.5 eV, apart. RPBE has no dispersion term, so can put a state that dispersion binds, as it does a large adsorbed molecule, far too high. The methods' agreement is therefore also counted without it. A value “on a cluster” is a hybrid's on the slab, corrected to the named method on a cluster that is cut from it, and so isn't independent of that hybrid's."}], "members": [{"member": "H₂O₂", "note": "Its own record lists a doubt. In its adsorbed state a bond of the surface's own has already changed. Its largest rise ends at a product far above its lowest.", "r²SCAN+rVV10": -0.87, "HSE06-D3(BJ)": -0.81, "rev-vdW-DF2": -0.8, "RPBE": -0.45}, {"member": "N₂O", "r²SCAN+rVV10": -0.29, "CCSD(T) on a cluster": -0.26, "HSE06-D3(BJ)": -0.26, "rev-vdW-DF2": -0.23, "RPBE": 0.1, "ωB97M-V on a cluster": -0.26}], "agreement": {"margin": 0.03, "all methods but RPBE and CCSD(T) on a cluster and ωB97M-V on a cluster": {"on_each_member's_sign": {"agree": 2, "disagree": 0}, "on_each_pair's_order": {"agree": 1, "disagree": 0}}, "all methods": {"on_each_member's_sign": {"agree": 1, "disagree": 1}, "on_each_pair's_order": {"agree": 1, "disagree": 0}}, "HSE06-D3(BJ) against r²SCAN+rVV10": {"on_each_member's_sign": {"agree": 2, "disagree": 0}, "on_each_pair's_order": {"agree": 1, "disagree": 0}, "mean_difference": 0.045, "mean_absolute_difference_as_percent_of_the_mean_size": 7.8, "mean_absolute_difference_in_changes_between_members_as_percent_of_their_mean_size": 5.2}, "rev-vdW-DF2 against r²SCAN+rVV10": {"on_each_member's_sign": {"agree": 2, "disagree": 0}, "on_each_pair's_order": {"agree": 1, "disagree": 0}, "mean_difference": 0.065, "mean_absolute_difference_as_percent_of_the_mean_size": 11.2, "mean_absolute_difference_in_changes_between_members_as_percent_of_their_mean_size": 1.7}, "RPBE against r²SCAN+rVV10": {"on_each_member's_sign": {"agree": 1, "disagree": 1}, "on_each_pair's_order": {"agree": 1, "disagree": 0}, "mean_difference": 0.405, "mean_absolute_difference_as_percent_of_the_mean_size": 69.8, "mean_absolute_difference_in_changes_between_members_as_percent_of_their_mean_size": 5.2}}}, {"quantity": "the reaction energy, in eV", "methods_and_checks": [{"for": ["H₂O₂"], "about": "Plane-wave PAW DFT on slabs in VASP 6.6.1, with no zero-point terms. A learned potential proposed the structures, r²SCAN+rVV10 converged them, and any other method is a single point on those. This sort of step hasn't been checked against measurements. Where 17 of our saddles' energies from the gas were set against experiments, mostly for small molecules on silicon and metals, r²SCAN+rVV10 was off by 0.38 eV on average (70% of their mean size), and too low in 16. On the same structures the error was 0.30 eV (55%) in rev-vdW-DF2, 0.28 eV (51%) in RPBE. These checks, and any counts of repeated searches, are from calculations in our DFT code, another code. On our DFT code's structures for 81 cases, VASP's barriers and energies differed from that code's by a mean 0.016 eV in r²SCAN+rVV10 (1.4% of their mean size), by 0.009 eV or less in HSE06-D3(BJ) and RPBE (under 1%), and by 0.031 eV in rev-vdW-DF2 (3%). In the 38 quickest of 64 cases that were repeated whole, r²SCAN+rVV10's values differed by a median 0.013 eV (1%). But three of those searches ended with another path or site, and had values up to fourfold, or 1.5 eV, apart. RPBE has no dispersion term, so can put a state that dispersion binds, as it does a large adsorbed molecule, far too high. The methods' agreement is therefore also counted without it."}, {"for": ["N₂O"], "about": "Plane-wave PAW DFT on slabs in VASP 6.6.1, with no zero-point terms. A learned potential proposed the structures, r²SCAN+rVV10 converged them, and any other method is a single point on those. This sort of step hasn't been checked against measurements. Where 17 of our saddles' energies from the gas were set against experiments, mostly for small molecules on silicon and metals, r²SCAN+rVV10 was off by 0.38 eV on average (70% of their mean size), and too low in 16. On the same structures the error was 0.30 eV (55%) in rev-vdW-DF2, 0.28 eV (51%) in RPBE. These checks, and any counts of repeated searches, are from calculations in our DFT code, another code. On our DFT code's structures for 81 cases, VASP's barriers and energies differed from that code's by a mean 0.016 eV in r²SCAN+rVV10 (1.4% of their mean size), by 0.009 eV or less in HSE06-D3(BJ) and RPBE (under 1%), and by 0.031 eV in rev-vdW-DF2 (3%). In the 38 quickest of 64 cases that were repeated whole, r²SCAN+rVV10's values differed by a median 0.013 eV (1%). But three of those searches ended with another path or site, and had values up to fourfold, or 1.5 eV, apart. RPBE has no dispersion term, so can put a state that dispersion binds, as it does a large adsorbed molecule, far too high. The methods' agreement is therefore also counted without it. A value “on a cluster” is a hybrid's on the slab, corrected to the named method on a cluster that is cut from it, and so isn't independent of that hybrid's."}], "members": [{"member": "H₂O₂", "note": "Its own record lists a doubt. Its largest rise ends at a product far above its lowest.", "r²SCAN+rVV10": -3.54, "HSE06-D3(BJ)": -3.54, "rev-vdW-DF2": -3.4, "RPBE": -3.2}, {"member": "N₂O", "r²SCAN+rVV10": -2.8, "CCSD(T) on a cluster": -3.43, "HSE06-D3(BJ)": -2.91, "rev-vdW-DF2": -2.66, "RPBE": -2.48, "ωB97M-V on a cluster": -3.39}], "agreement": {"margin": 0.03, "all methods but RPBE and CCSD(T) on a cluster and ωB97M-V on a cluster": {"on_each_member's_sign": {"agree": 2, "disagree": 0}, "on_each_pair's_order": {"agree": 1, "disagree": 0}}, "all methods": {"on_each_member's_sign": {"agree": 2, "disagree": 0}, "on_each_pair's_order": {"agree": 1, "disagree": 0}}, "HSE06-D3(BJ) against r²SCAN+rVV10": {"on_each_member's_sign": {"agree": 2, "disagree": 0}, "on_each_pair's_order": {"agree": 1, "disagree": 0}, "mean_difference": -0.055, "mean_absolute_difference_as_percent_of_the_mean_size": 1.7, "mean_absolute_difference_in_changes_between_members_as_percent_of_their_mean_size": 14.9}, "rev-vdW-DF2 against r²SCAN+rVV10": {"on_each_member's_sign": {"agree": 2, "disagree": 0}, "on_each_pair's_order": {"agree": 1, "disagree": 0}, "mean_difference": 0.14, "mean_absolute_difference_as_percent_of_the_mean_size": 4.4, "mean_absolute_difference_in_changes_between_members_as_percent_of_their_mean_size": 0.0}, "RPBE against r²SCAN+rVV10": {"on_each_member's_sign": {"agree": 2, "disagree": 0}, "on_each_pair's_order": {"agree": 1, "disagree": 0}, "mean_difference": 0.33, "mean_absolute_difference_as_percent_of_the_mean_size": 10.4, "mean_absolute_difference_in_changes_between_members_as_percent_of_their_mean_size": 2.7}}}]}